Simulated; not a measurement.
{"formula": "MgMoRh6", "space_group": "P4/mmm", "property": "relaxed structure and formation energy", "method": {"name": "r²SCAN", "program": "dft", "known_error": "On alloys and other crystals with few anions or none in our tests, it missed measured formation enthalpies by 0.05 eV per atom and volumes by 1.5% on average. Its competing phases and elements may have used one too. Put on one zero, their energies agreed within 0.13 meV per atom in nine of ten, but about one magnetic run in fifty ended in another state."}, "notes": ["A learned potential took the relaxation's first steps, and DFT finished it. No distortion of lower symmetry was looked for, except any that an order of spins or orbitals brings, so the crystal may be unstable against one.", "The hull is built from a list of measured and predicted phases of these elements, in the same method. Most of those were relaxed by a learned potential and then loosely by DFT, which in a few left the potential's cell as it was.", "In our tests the cohesive energies of 22 transition metals missed by 0.4 eV per atom on average, and a compound carries its elements' errors in proportion.", "The states at the Fermi level are averaged over about 0.1 eV.", "A label such as Rh1 counts that element's sites, in the structure's order.", "The formation energy is relative to hcp Mg, bcc Mo and fcc Rh.", "Our list of phases has no other structure of this formula, so none was compared."], "structure": {"cell": {"a": 5.435, "c": 3.813}, "sites": [["Mg", "1a", 0, 0, 0], ["Mo", "1c", 0.5, 0.5, 0], ["Rh", "2f", 0, 0.5, 0], ["Rh", "4k", 0.2555, 0.2555, 0.5]], "relaxed_in": "r²SCAN", "before_relaxation": {"source": "a guess, made by putting other elements into another crystal's structure, and relaxing or resizing it with learned potentials", "space_group": "P4/mmm", "cell": {"a": 5.422, "c": 3.817}, "sites": [["Mg", "1a", 0, 0, 0], ["Mo", "1c", 0.5, 0.5, 0], ["Rh", "2f", 0, 0.5, 0], ["Rh", "4k", 0.2544, 0.2544, 0.5]]}}, "values": {"formation_energy_eV_per_atom": -0.281, "energy_above_hull_meV_per_atom": 0, "cohesive_energy_eV_per_atom": 5.28, "band_gap_eV": 0.0, "states_at_fermi_level_per_eV_per_atom": 0.81, "unenhanced_sommerfeld_coefficient_mJ_per_K2_per_mol_of_atoms": 1.92, "density_g_per_cm3": 10.87, "volume_Å3_per_atom": 14.08, "magnetic_order": "none", "dimensions_of_bonding": 3, "is_polar": false, "nearest_neighbours_Å": {"Rh–Rh": 2.66, "Mo–Rh": 2.68, "Mg–Rh": 2.72}, "neighbours": {"Mg": "12 Rh (4 at 2.72 and 8 at 2.74 Å) [cuboctahedron]", "Mo": "12 Rh (8 at 2.68 and 4 at 2.72 Å) [cuboctahedron]", "Rh1": "8 Rh at 2.71 Å, 2 Mg at 2.72 Å and 2 Mo at 2.72 Å [cuboctahedron]", "Rh2": "8 Rh (2 at 2.66, 4 at 2.71 and 2 at 2.78 Å), 2 Mo at 2.68 Å and 2 Mg at 2.74 Å [cuboctahedron]"}, "shortest_distances_of_other_pairs_Å": {"Mg–Mg": 3.81, "Mo–Mo": 3.81, "Mg–Mo": 3.84}, "lowest_mixture_of_other_formulas": [{"formula": "MgRh3", "space_group": "Imm2", "share_of_atoms": 0.5, "formation_energy_eV_per_atom": -0.267, "structure_is_from": "the Materials Project"}, {"formula": "MoRh3", "space_group": "P6_3/mmc", "share_of_atoms": 0.5, "formation_energy_eV_per_atom": -0.262, "structure_is_from": "the Materials Project"}], "energy_above_that_mixture_meV_per_atom": -17}, "notes_on_the_results": {"notes": ["The relaxed crystal is itself among the listed phases, one built by analogy with a form of ScMoRh₆.", "No lower state came from starting with parallel or opposed spins."]}, "run_times": {"relaxation_and_ground_state": ["The learned potential PET-MAD, first guess at the structure, which DFT may not use (8 atoms): 15 s on 4 vCPUs (AMD EPYC).", "r²SCAN single point, 11 runs: from 8 s (8 atoms, 72 k-points, spin-polarised) to 30 s (8 atoms, 300 k-points, spin-polarised, light settings) on 4 vCPUs (AMD EPYC), summing to 2.8 min.", "r²SCAN relaxation (8 atoms, 320 k-points, 6 steps): 19 s on 4 vCPUs (AMD EPYC).", "r²SCAN single point with band energies (8 atoms, 350 k-points, bands at 198 k-points): 16 s on 4 vCPUs (AMD EPYC).", "Together these used 15 vCPU-minutes."]}}